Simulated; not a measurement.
{"formula": "MgCrSi2O6", "space_group": "C2/c", "property": "Bader charges", "method": {"name": "r²SCAN+U (U = 1 eV on Cr), with Bader's analysis of the density", "program": "our DFT code", "known_error": "In our tests on over 100 crystals, our DFT code's and VASP's mean charges of an element differed by 0.01 e in the median, and by about 0.3 e at most, in perchlorates, where our DFT code's match a calculation with all the electrons."}, "notes": ["Sites are numbered by element in the order of the structure's list, and are given only where an element's atoms differ by 0.05 e or more.", "A Bader charge is not an oxidation state: in a salt it's usually smaller, and in an alloy it also counts how the atoms share the space.", "Our own script averages the atoms' charges, and gives any maximum of the density on a bond between two like atoms of a non-metal or metalloid to those atoms.", "The remaining notes are on the crystal's structure and ground state.", "In our tests on oxides, the gap in r²SCAN with a U missed measured ones by 0.5 eV on average, and was about as often too wide as too narrow.", "r²SCAN+U can choose the wrong magnetic order, or give one to a crystal that really has none."], "caution": "The crystal's structure or ground state is in some doubt; see the notes after the results.", "values": {"mean_charges_e": {"Mg": 1.77, "Cr": 1.5, "Si": 3.33, "O": -1.66}, "charges_of_unlike_sites_e": {"O1": -1.66, "O2": -1.61, "O3": -1.7}, "mean_basin_volumes_Å3": {"Mg": 4.6, "Cr": 11.4, "Si": 2.8, "O": 14.6}}, "structure": {"cell": {"a": 9.803, "b": 8.918, "c": 5.321, "beta": 110.48}, "sites": [["Mg", "4e", 0, 0.0953, 0.25], ["Cr", "4e", 0, 0.7335, 0.25], ["Si", "8f", 0.2041, 0.4109, 0.2281], ["O", "8f", 0.1201, 0.0866, 0.6525], ["O", "8f", 0.125, 0.2513, 0.1462], ["O", "8f", 0.144, 0.5043, 0.9426]], "relaxed_in": "r²SCAN+U (U = 1 eV on Cr)", "starting_structure": "a calculated one from the Alexandria database"}, "ground_state": {"method": "r²SCAN+U", "program": "our DFT code", "energy_above_hull_meV_per_atom": 43, "magnetic_order": "antiferromagnetic"}, "notes_on_the_results": {"notes": ["The remaining notes are on the crystal's structure and ground state.", "Another structure of this formula, one from the Materials Project in space group Pbca, lies 5 meV per atom below the crystal.", "The lowest calculated mixture of competing phases rests on the fitted energy of Cr, with which that metal's compounds are usually off by 0.1 eV for each of its atoms, and seldom by over 0.3. Alloys and other metal-rich compounds of Cr are left out in r²SCAN+U, and one of them might lower the mixture."]}, "run_times": {"this_property": ["Our DFT code, r²SCAN+U single point with Bader charges (20 atoms, 175 k-points, spin-polarised): 36 s on 16 vCPUs (AMD EPYC)."]}}